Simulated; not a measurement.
{"formula": "Sr4SeS3", "space_group": "C2/m", "property": "point defect", "of": {"defect": "Er on Sr's site", "site": ["Sr", "4i", 0.3714, 0, 0.129]}, "method": {"name": "HSE06 supercell at one k-point, with the atoms held where r²SCAN+rVV10 left them after a search in PBEsol, and corrected for its size, with the 4f electrons of Er held in the core, as many as Er³⁺ has", "program": "VASP 6.6.1, with our DFT code for the band gap and the permittivities, and pydefect 0.10.1 for the correction", "known_error": "This sort of defect wasn't checked systematically, but donors' levels deeper than 0.1 eV were 0.3 eV from measured ones on average, and anion vacancies' 0.5 eV; any level at which the 4f shell of Er gains or loses an electron is missing, and so is any charge that needs one."}, "notes": ["Charges from +1 to −1 were calculated, in a supercell of 48 atoms whose images lie 11.4 Å apart. There, at one mean-value k-point, away from Γ, VASP relaxed eleven defect structures with PBEsol, and then, with r²SCAN+rVV10, the best at each charge that the defect held. A relaxation stops, often at its first step in the second functional, once it is predicted to gain under 4 meV more in the first or 8 meV in the second, and that gain is counted. One that runs out of steps may have up to 50 meV left. The size correction (after Kumagai and Oba) uses a static permittivity of 10.3. Of two sites it is on the one that is lowest at a charge of +1, by 0.01 eV in PBEsol. Its other charges were started only there, and on another site its levels may differ.", "Only the nearest neighbours are listed, so longer bonds may be left out.", "The remaining notes are on the crystal's structure and ground state.", "The gap in r²SCAN+rVV10 is typically 20 to 30% too narrow, by our tests."], "caution": "Some of these results are doubtful; see the notes after them.", "values": {"host_band_gap_eV": 3.27, "stable_charges": [1, 0], "transition_levels": [{"charges": "+1/0", "above_valence_band_eV": 3.22, "below_conduction_band_eV": 0.05, "kind": "shallow donor"}]}, "structure": {"cell": {"a": 14.241, "b": 4.293, "c": 7.44, "beta": 100.04}, "sites": [["Sr", "4i", 0.1255, 0, 0.3804], ["Sr", "4i", 0.3714, 0, 0.129], ["Se", "2a", 0, 0, 0], ["S", "2d", 0, 0.5, 0.5], ["S", "4i", 0.2514, 0, 0.7491]], "relaxed_in": "r²SCAN+rVV10", "starting_structure": "a calculated one from the Materials Project"}, "ground_state": {"method": "r²SCAN+rVV10", "program": "our DFT code", "energy_above_hull_meV_per_atom": 5, "magnetic_order": "none"}, "notes_on_the_results": {"notes": ["VASP then ran HSE06 on two of the defect's structures and on the perfect cell, with the atoms held. Those are the states that were stable in r²SCAN or might become so, and the hybrid hasn't tested any other charge. The valence-band top is the perfect cell's highest level, moved by r²SCAN's step from its k-point to the true top, and the gap of 3.3 eV is HSE06's by our DFT code.", "As the Fermi level rises through the gap, the defect's charge goes from +1 to 0. (+1/0) is shallow: no deeper state of its electron was found, and a hydrogen-like model with a calculated band mass of 0.41 free-electron masses binds it by roughly 0.052 eV. No negative state was found to be stable in the gap.", "Counting from the valence-band top, the study from r²SCAN+rVV10's energies, in the same gap, has (+1/0) shallow, about 0.052 eV from the conduction-band bottom by a hydrogen-like model.", "At a charge of +1, it has 4 S at 2.77 to 2.82 Å and 2 Se at 2.91 Å, where Sr had 4 S at 3.01 to 3.04 Å and 2 Se at 3.08 Å.", "The 4f electrons of Er are held in the core, so any band edge, level or trapping that they would bring is left out. At a charge of −1 the extra electrons spread widely from each of the search's usual starting structures that settled in PBEsol, whose conduction band lies too low. So four distorted starting structures were relaxed again at a k-point where that band lies 0.33 eV higher. None gave a settled structure with those electrons localised in the gap. A DX centre isn't ruled out.", "A shallow level's depth isn't the hybrid's own, since the model takes its mass and permittivity from the study in r²SCAN. HSE06 often makes so wide a gap too narrow, by a few tenths of an eV or, in the widest, by over 2 eV, so levels may lie further from one edge or both than is given, and one just inside the true gap may be missed."]}, "run_times": {"this_property": ["Our DFT code, r²SCAN single point, 2 runs (8 atoms): 8 s (48 k-points) and 12 s (200 k-points) on 4 vCPUs (AMD EPYC).", "Our DFT code, r²SCAN single point with band energies, 3 runs (8 atoms, 48 k-points): from 8 s (bands at 15 k-points) to 19 s (bands at 97 k-points) on 4 vCPUs (AMD EPYC), summing to 37 s.", "Our DFT code, HSE06 single point (8 atoms, 48 k-points): 23 s on 16 vCPUs (AMD EPYC).", "Our DFT code, r²SCAN single point with band energies (8 atoms, 80 k-points, bands at 4 k-points): 8 s on 4 vCPUs (AMD EPYC 9R45).", "Our DFT code, r²SCAN DFPT Γ-point phonons, permittivity and Born charges with their ground state (8 atoms, 48 k-points, further k-points of its own for the field's response): 2.2 min on 4 vCPUs (Intel Xeon Platinum 8488C).", "pydefect, finite-size charge corrections, 12 runs: 1 to 3 s each on 4 vCPUs, summing to 25 s.", "Its runs, timed or not, include those on the perfect crystal, and the semilocal search for the defect's structures."]}}